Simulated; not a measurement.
{"formula": "FeCo3", "space_group": "Fm-3m", "property": "dilute substitutional solute", "of": {"solute": "Cu"}, "method": {"name": "r²SCAN supercell, relaxed in a fixed cell and corrected for its strain", "program": "dft", "known_error": "In pure non-magnetic metals, plain r²SCAN missed 22 measured heats of solution by 0.13 eV on average and up to 0.5, 32 changes of volume by 0.6 Å³ and up to 3.8, with transition metals' the worst, and 18 bindings with a vacancy by 0.07 eV and up to 0.2, and all three heats at saturation were 0.3 to 0.7 eV too high; no compound was checked; no magnet was checked in this functional."}, "notes": ["One atom of Cu took the place of one of Fe or Co in a ferromagnetic supercell of 64 atoms that repeats every 9.8 Å, and the atoms were relaxed in the fixed cell. Each of three unlike sites was calculated.", "No site between the atoms was calculated. Each relaxation kept its starting symmetry, so a lower form with less would have been missed. Zero-point motion and the entropy of vibrations are left out.", "An element's sites are numbered in the order in which the structure lists them.", "The remaining notes are on the crystal's structure and ground state.", "r²SCAN puts the magnetic metals Cr, Fe and Co too low in energy beside many of their compounds, so one that has been made can seem unstable, most of all where that element is among its competing phases.", "r²SCAN can give a metal moments that are too large, or that the real one lacks, and can choose the wrong order."], "structure": {"cell": {"a": 5.634}, "sites": [["Fe", "4a", 0, 0, 0], ["Co", "4b", 0.5, 0.5, 0.5], ["Co", "8c", 0.25, 0.25, 0.25]], "relaxed_in": "r²SCAN", "starting_structure": "an ordered model of a disordered alloy, made by putting other elements into a structure from the Materials Project or the Crystallography Open Database and relaxing it with the learned potential PET-OMat"}, "values": {"replaces": "Fe", "heat_of_solution_from_its_element_eV": 0.22, "chemical_potential_of_the_replaced_atom_for_that_heat_from_its_element_eV": -0.44, "heat_of_solution_at_saturation_eV": 0.22, "change_of_volume_Å3_per_solute_atom": -0.2}, "ground_state": {"method": "r²SCAN", "program": "dft", "energy_above_hull_meV_per_atom": 29, "magnetic_order": "ferromagnetic"}, "notes_on_the_results": {"notes": ["Its heat of solution on Fe is 0.22 eV, counted from fcc Cu (space group Fm-3m). That is for the growth of the host that favours the solute most, with a chemical potential, counted from the element at 0 K, of −0.44 eV for Fe, in equilibrium with elemental Co. It would be 0.27 eV on Co1 and 0.65 eV on Co2, in the growth that favours each. None of the compounds of Cu that were calculated would form first in that growth, so the heat at saturation is the same. The higher that is, the less dissolves. The host lies 29 meV per atom above its competing phases, which set the chemical potentials. Its own atoms' are on average that much higher, and one element's may be several times that, which would shift the heats.", "Relaxing moves the nearest atoms: 14 Co by under 0.01 Å on average. By the cell's stress and the host's bulk modulus, each atom of Cu would hardly change the crystal's volume, by −0.2 Å³. The Cu has next to no moment. It changes the crystal's net moment by −2.89 μB."]}, "run_times": {"this_property": ["Choice of a supercell: 4 s on 16 vCPUs (Intel Xeon).", "r²SCAN single point, 3 runs (4 atoms, 3,456 k-points, spin-polarised): 10 s each on 4 vCPUs (AMD EPYC), summing to 30 s.", "r²SCAN single point, 9 runs (64 atoms, spin-polarised): from 44 s (3×3×3 k-mesh) to 5.9 min (6×6×6 k-mesh) on 16 vCPUs (AMD EPYC), summing to 18 min.", "r²SCAN relaxation in a fixed cell, 6 runs (64 atoms, 3×3×3 k-mesh, spin-polarised): from 36 s (2 steps) to 94 s (4 steps) on 16 vCPUs (AMD EPYC), summing to 6.2 min.", "Together these used 6.5 vCPU-hours.", "Its runs, timed or not, include those on the perfect crystal, but not any shared ones behind its elements' energies and its competing phases."]}}